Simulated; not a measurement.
{"formula": "TlAg2CuF6", "space_group": "P-1", "property": "magnetic ground state among collinear orders", "method": {"name": "r²SCAN+U (U = 3 eV on Cu)", "program": "dft", "known_error": "It can choose the wrong order, or give one to a crystal that really has none, and on three antiferromagnets of divalent Cu in our tests, r²SCAN with a U made the strongest coupling 1.3 to 1.9 times the measured one. Its competing phases and elements may have used any of our builds. Put on one zero, their energies agreed within 0.13 meV per atom in nine of ten, but about one magnetic run in fifty ended in another state."}, "notes": ["The moments are spins alone, and a site's is that within a sphere whose radius is about 0.4 of its atom's shortest bond.", "A label such as Cu1 counts that element's sites, in the structure's order.", "The values with spin–orbit coupling rest on a further run, with no atom moved and the spins started along c. All the others leave it out.", "In our tests on five chlorides and bromides, the gap in r²SCAN with a U was up to 1.5 eV too narrow. We have tested no fluoride, whose gap may be several eV too narrow.", "Where Cu is beyond divalent, the gap and the moments can be false: r²SCAN with a U gave both to LaCuO₃, whose films are paramagnetic metals (Wang et al., arXiv:2504.07369, 2025)."], "caution": "Some of these results are doubtful; see the notes after them.", "values": {"magnetic_order": "antiferromagnetic", "kind_of_order_is_decided_in_this_method": true, "net_moment_μB_per_formula_unit": 0.0, "site_moments_μB": {"Cu1": [0.77, -0.77], "Cu2": [0.78, -0.78], "F1": [0.05, -0.05], "F4": [0.05, -0.05], "F6": [0.05, -0.05]}, "with_spin_orbit": {"sizes_of_spin_moments_μB": {"Cu": 0.78}}, "without_it_on_the_same_k_points": {"sizes_of_spin_moments_μB": {"Cu": 0.78}}, "list_of_orders": [{"order": "the ground state's order (spins opposed in none of the Cu1–Cu1 pairs at 5.63 Å, none of the Cu1–Cu2 pairs at 5.86 Å, none at 5.87 Å and all at 5.90 Å)", "energy_meV_per_magnetic_atom": -0.7}, {"order": "spins opposed in none of the Cu1–Cu1 pairs at 5.63 Å, half of the Cu1–Cu2 pairs at 5.86 Å, half at 5.87 Å and half at 5.90 Å", "energy_meV_per_magnetic_atom": -0.6}, {"order": "spins opposed in all of the Cu1–Cu1 pairs at 5.63 Å, none of the Cu1–Cu2 pairs at 5.86 Å, all at 5.87 Å and all at 5.90 Å", "energy_meV_per_magnetic_atom": -0.6}, {"order": "parallel spins", "energy_meV_per_magnetic_atom": 0}]}, "structure": {"cell": {"a": 5.634, "b": 6.018, "c": 8.572, "alpha": 87.8, "beta": 88.07, "gamma": 87.55}, "sites": [["Tl", "1a", 0, 0, 0], ["Tl", "1h", 0.5, 0.5, 0.5], ["Ag", "2i", 0.0435, 0.5684, 0.7306], ["Ag", "2i", 0.4781, 0.1059, 0.7286], ["Cu", "1b", 0, 0, 0.5], ["Cu", "1e", 0.5, 0.5, 0], ["F", "2i", 0.0987, 0.2873, 0.5397], ["F", "2i", 0.1309, 0.0434, 0.2286], ["F", "2i", 0.2007, 0.2905, 0.9228], ["F", "2i", 0.2931, 0.8753, 0.5718], ["F", "2i", 0.3105, 0.7786, 0.9215], ["F", "2i", 0.3583, 0.5442, 0.1966]], "relaxed_in": "r²SCAN+U (U = 3 eV on Cu)", "starting_structure": "a calculated one from the Alexandria database"}, "ground_state": {"method": "r²SCAN+U", "program": "dft", "energy_above_hull_meV_per_atom": 30}, "notes_on_the_results": {"notes": ["By their coarse meshes of k-points, the list's energies can be several meV off.", "The lowest orders that were compared lie within 1 meV per magnetic atom of each other, so in this method the crystal would order only below about 10 K, if at all, unless other pairs of spins couple more strongly.", "Spins are parallel out to 5.87 Å, and opposed in all of the Cu1–Cu2 pairs at 5.90 Å and in all of the Cu1–Cu1 pairs at 6.02 Å. The spins form alternating (011) layers, 5.0 Å apart.", "This is the lowest state found from 13 collinear starts. The list's distances and energies, per Cu, are from rougher runs with fewer k-points, on the structure relaxed from parallel spins. With the full k-points, and relaxed only where that promised a gain, this state lies 0.7 meV per Cu below parallel spins. Relaxing this order promised next to no gain, so its structure is the one to which the parallel start relaxed. The list leaves out further states, from −0.6 up.", "The electrons with a U may settle in several states, and this is the lowest that a search found in this cell."]}}